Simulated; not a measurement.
{"formula": "Yb2RhIrO6", "space_group": "C2/m", "property": "plasma frequency and Fermi velocity", "method": {"name": "r²SCAN", "program": "The DFT code and BoltzTraP2 26.3.1", "known_error": "In our tests on 28 metals, its plasma frequencies missed the measured ones by 13% in the median and were mostly too high, most of all in the magnets Fe and FeSn, at 1.7 and 2.6 times the measured."}, "notes": ["BoltzTraP2 interpolated the bands from 1318 irreducible k-points. The sums over the Fermi surface are at 300 K, without spin–orbit coupling. The plasma frequency is Drude's, unscreened. All electrons are taken to have one mean free path λ, which isn't calculated. Correlations that make electrons heavier are left out.", "These are the figures of the magnetic order that is given, and can change much with that order.", "The remaining notes are on the crystal's structure and ground state.", "r²SCAN binds trivalent Yb too weakly, by about 0.6 eV for each Yb atom beyond its usual error, and divalent YbCl₂ by 0.4, in our tests against measurement. It also puts Yb's filled 4f levels too high, which narrows the gap of a compound of divalent Yb or closes it.", "r²SCAN can give a metal moments that are too large, or that the real one lacks, and can choose the wrong order."], "caution": "The crystal's structure or ground state is in some doubt; see the notes after the results.", "values": {"plasma_frequency_eV": 0.62, "rms_fermi_velocity_1e5_m_per_s": 0.44, "resistivity_times_mean_free_path_1e-16_ohm_m2": 72.2, "lowest_plasma_frequency_eV": 0.36, "highest_plasma_frequency_eV": 0.78, "resistivity_times_mean_free_path_along_best_axis_1e-16_ohm_m2": 46.3, "resistivity_times_mean_free_path_along_worst_axis_1e-16_ohm_m2": 153, "spin_polarisation_of_current_percent": -100}, "structure": {"cell": {"a": 9.578, "b": 3.198, "c": 7.226, "beta": 90.3}, "sites": [["Yb", "4i", 0.2476, 0, 0.7545], ["Rh", "2a", 0, 0, 0], ["Ir", "2c", 0, 0, 0.5], ["O", "4i", 0.0921, 0, 0.2515], ["O", "4i", 0.3651, 0, 0.0506], ["O", "4i", 0.3681, 0, 0.4502]], "relaxed_in": "r²SCAN", "starting_structure": "a guess, made by putting other elements into another crystal's structure, and relaxing or resizing it with learned potentials"}, "ground_state": {"method": "r²SCAN", "program": "dft", "energy_above_hull_meV_per_atom": 53, "magnetic_order": "ferromagnetic", "kind_of_order_is_decided_in_this_method": false}, "notes_on_the_results": {"notes": ["The plasma frequency is 0.78 eV along b, 0.64 at 3° from the normal to the ab plane and 0.36 at 3° from a, with a root mean square of 0.62.", "The resistivity times λ is 46.3 × 10⁻¹⁶ Ω m² along b, 74.7 at 2° from the normal to the ab plane and 153 at 2° from a, with a harmonic mean of 72.2.", "The mean plasma frequency is 0.02 eV for the majority spin and 0.62 eV for the minority spin, which add in squares. In these sums the two spins have 0.00 and 0.83 states per eV and atom. With one relaxation time, the current's spin polarisation is 100%, in favour of the minority spin.", "The remaining notes are on the crystal's structure and ground state.", "The magnetic order is undecided, since the lowest states are too close to rank with confidence.", "With an open 4f shell on Yb, the crystal may really have a gap: in our tests r²SCAN left none in NaYbS₂, to which HSE06 gave 2.2 eV."]}, "run_times": {"this_property": ["r²SCAN single point with band energies, 7 runs (10 atoms, 864 k-points, spin-polarised): from 37 s (bands at 208 k-points) to 74 s (bands at 439 k-points) on 16 vCPUs (Intel Xeon), summing to 6.7 min.", "BoltzTraP2, band interpolation and Boltzmann transport, 3 runs (10 atoms, 7 bands): from 4 s (208 irreducible k-points) to 9 s (1,318 irreducible k-points) on 4 vCPUs (AMD EPYC), summing to 18 s.", "Together these used 1.8 vCPU-hours."]}}